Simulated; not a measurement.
{"formula": "BaCu6As2", "space_group": "P4/mmm", "property": "Raman spectrum", "method": {"name": "harmonic modes at Γ, from force constants by perturbation theory in r²SCAN", "program": "The DFT code, with our own scripts for the modes and their symmetries", "known_error": "In our tests on 8 metals, half of 23 measured Raman lines were met within 2.1%, but three were 13 to 15% off; none of those crystals had an imaginary mode at Γ."}, "notes": ["Only a few kinds of bond are examined in naming a mode's motion, so it may also stretch others.", "The lines' areas aren't calculated.", "The k-points can move a metal's low modes far: in our tests a denser mesh raised one by half in one metal, and made a large imaginary one real in another."], "caution": "Some of these results are doubtful; see the notes after them.", "values": {"lines_allowed_by_symmetry": 6, "strongest_line_cm-1": null, "strongest_line_percent_of_area": null, "strongest_line_efficiency_1e-9_per_cm_per_sr": null, "total_efficiency_1e-9_per_cm_per_sr": null, "lines": [{"frequency_cm-1": 91, "symmetry": "Eg", "kinetic_energy_and_motion": "As 63%, Cu 37%"}, {"frequency_cm-1": 120, "symmetry": "Eg", "kinetic_energy_and_motion": "Cu 100%"}, {"frequency_cm-1": 134, "symmetry": "A1g", "kinetic_energy_and_motion": "Cu 61%, As 39%"}, {"frequency_cm-1": 148, "symmetry": "B1g", "kinetic_energy_and_motion": "Cu 100%"}, {"frequency_cm-1": 193, "symmetry": "A1g", "kinetic_energy_and_motion": "As 61%, Cu 39%; stretches Cu–As"}, {"frequency_cm-1": 232, "symmetry": "Eg", "kinetic_energy_and_motion": "Cu 63%, As 37%; stretches Cu–As"}], "optical_modes_by_where_symmetry_allows_them": {"Raman": "2A1g + B1g + 3Eg", "infrared": "4A2u + 5Eu", "neither Raman nor infrared": "B2u"}}, "structure": {"cell": {"a": 4.158, "c": 8.801}, "sites": [["Ba", "1a", 0, 0, 0], ["Cu", "1b", 0, 0, 0.5], ["Cu", "1d", 0.5, 0.5, 0.5], ["Cu", "4i", 0, 0.5, 0.3429], ["As", "2h", 0.5, 0.5, 0.2032]], "relaxed_in": "r²SCAN", "starting_structure": "a calculated one from the Materials Project"}, "ground_state": {"method": "r²SCAN", "program": "dft", "energy_above_hull_meV_per_atom": 14, "magnetic_order": "none"}, "notes_on_the_results": {"notes": ["In r²SCAN the crystal has no gap, so any laser would be in resonance.", "An imaginary frequency means that in r²SCAN the crystal would distort along that vibration. Moving the atoms along the vibration at 27i cm⁻¹ would lower the space group to Amm2 or Pmm2, or further, depending on how its components are combined.", "An imaginary mode, Eu at 27i cm⁻¹, isn't Raman-active, and so isn't among the lines.", "Its harmonic spectrum, by frozen waves, has a mode of 29i cm⁻¹ at Z, so the crystal may distort at 0 K, and all of this is for the undistorted structure."]}, "run_times": {"this_property": ["r²SCAN DFPT Γ-point phonons with their ground state (9 atoms, 576 k-points): 14 min on 16 vCPUs (AMD EPYC)."]}}